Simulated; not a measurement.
{"title": "Infrared bands before and after a step. First ligand exchange, on hydroxylated monoclinic HfO₂(001), with 7.6 bridging OH per nm²: MoO₂Cl₂ binds at O–H and loses Cl as HCl", "sort": "first ligand exchange", "process": "Steps of this sort occur in a precursor's half-cycle of atomic layer deposition. These molecules and this surface are one of many combinations that were calculated for comparison, and need not be a working process.", "equation": "O–H* + MoO₂Cl₂ → O–MoO₂Cl* + HCl", "notation": "A star marks what is bound to the surface.", "surface": "hydroxylated monoclinic HfO₂(001), with 7.6 bridging OH per nm²", "molecules": ["MoO₂Cl₂, dichlorodioxomolybdenum", "HCl, hydrogen chloride"], "series": [{"series": "on several surfaces: MoO₂Cl₂ binds at X–H and loses Cl as HCl", "what_changes": "the surface", "here": "hydroxylated monoclinic HfO₂(001), with 7.6 bridging OH per nm²"}, {"series": "on hydroxylated monoclinic HfO₂(001), with 7.6 bridging OH per nm²: MoO₂Cl₂ loses one Cl after another, the first as it arrives from the gas", "what_changes": "the number of ligands already lost", "here": 0}], "method": {"structures": "The slab was cut from the bulk crystal, with 4 trilayers, of which the lowest is held. Water was split on it, at places that were sought with the learned potential PET-MAD and ranked in r²SCAN+rVV10. Its back has the same ending, which is held too. The cell has r²SCAN+rVV10's own lattice constants. A learned potential (or in a few steps a rule) proposed the step's product, and r²SCAN+rVV10 in our DFT code relaxed it and the surface before the step. Lower forms may exist. The periodic cell is 10.18 by 10.37 Å at 90°, with about 10 Å of vacuum along z. For this record each method relaxed all but the 36 held atoms again, in that same cell, by our quasi-Newton optimiser on VASP's forces, to 0.015 eV/Å unless a doubt says otherwise.", "dft": "Plane-wave PAW DFT in VASP 6.6.1, with a cutoff of 520 eV, the Γ point alone, Gaussian smearing of 0.01 eV, a dipole correction, and no spin unless a note says so. A value is r²SCAN+rVV10's unless it names another method.", "vibrations": "Each method's force constants are from central differences of its forces, at ±0.03 Å, or ±0.015 Å for an H on C, N, O, F or another H. Only the atoms whose positions are listed move: the added and the reacting groups, some other groups whose bond to H the step stretches, shortens or turns, and some of the atoms that hold them. The others are held in place, and atoms that a translation of the slab relates share their constants.", "bands": "A band gathers nearby modes with one assignment, and gives their summed intensity and their mean wavenumber, weighted by the intensities of r²SCAN+rVV10's modes. Another method's modes, and those with every moving H replaced by D, are matched by overlap, and left out where that is poor. Modes under 300 cm⁻¹ aren't given, nor the slab's own, nor most that are dark because like groups move out of phase. A band's coupling is the kinetic energy that the held neighbours would have as free masses, as a share of its own. It's stated from 4%, where the band is less sure, and the band is left out from 8%, or from 30% for a ligand's own motion. Some that are given still lie among the slab's own phonons, and would mix with them.", "assignments": "Our code makes the assignments, by each bond's share of the potential energy and the bends' kinetic energies. Shares are rough for bends, and for bonds in a ring or a bridge, so a name with a share under half is unsure too. “On” lists a group's bonded neighbours, and a dash says nothing of a bond's order. Symmetric and antisymmetric compare a bridge's bonds to like atoms, and otherwise the like bonds of the atom that is named first. A skeletal bend changes the directions of the named atom's bonds to heavy atoms. Its share is scaled down above 1100 cm⁻¹, where such motion is mostly recoil. A group is called hydrogen-bonded if its H points towards a C, N, O or F within 2.2 Å, and weakly so within 2.6 Å. Those limits are 2.3 and 2.9 Å for a heavier chalcogen or halogen, and 1.8 and 2.05 Å for a hydride. A force constant is the Cartesian one between the bond's two atoms, along the bond, and not a valence one.", "intensities": "An intensity is the usual double-harmonic one, per mole of cells, for only the named directions of the field. The normal one is from the slope of the whole cell's dipole, so it includes the slab's screening, and is that for a field in the vacuum. That slope is found from the forces in fields of ±0.1 V/Å in PBEsol, and otherwise from the displacements. The in-plane one sums both directions, from PBEsol's Born charges by perturbation theory, with no dipole correction. These are rough on so few k-points, and what their sum misses zero by is taken off the slab's own heavy atoms. ", "anharmonicity": "“With anharmonicity” is an estimate for stretches of H, which takes each bond as a Morse oscillator whose exponent is from DFT's forces at ±0.06 Å, with one exponent for all of a carbon's H. It's rough for hydrogen-bonded groups."}, "known_errors": ["Against 27 measured bands of groups on oxides and nitrides, mostly as powders or films, r²SCAN+rVV10's wavenumbers (with anharmonicity for stretches of H, and otherwise harmonic) are a median 1.5% off, or 27 cm⁻¹, with 11 too high. 25 are within 6%, and the worst is 9% off. Of 24 differences of 20 cm⁻¹ or more between like bands, 19 have the right sign, and their median error is 60%. 2 more measured bands couldn't be matched with a calculated one. 1 hadn't finished, and couldn't turn the verdict. That missed our marks, which were a median of 2.5%, nine in ten within 6%, four signs in five, and differences to 50%.", "Intensities weren't checked on surfaces. In 21 measured bands of 8 small gases, r²SCAN+rVV10's are a median 18% off, and lie between 0.7 and 1.6 times the measured ones, which are themselves unsure by 10 to 20%.", "On 10 structures, letting one more shell of atoms move moved the bands above 1200 cm⁻¹ by a median of under 0.1% (at most 0.9%), and moved or split the lower ones by a median 0.7% (at most 7.4%). The former's intensities of over 10 km/mol changed by a median of under 1% (at most 87%).", "On 10 structures, a cutoff of 800 eV with finer grids (or on a metal a finer k-mesh and semicore shells) moved the bands above 1200 cm⁻¹ by a median 0.4% (at most 0.9%), and moved or split the lower ones by a median 0.2% (at most 2.1%). The former's intensities of over 10 km/mol changed by a median 3% (at most 25%).", "Wavenumbers are unscaled, and are for this one structure at rest, with its periodic images moving in phase. Overtones, Fermi resonances, line widths, temperature, other conformers and sites, and coupling to groups that are held are all left out."], "before_the_step": {"moving_atoms": "H₆O₇", "modes_given": "18 of 39", "bands": [{"assignment": "O–H stretch of OH on two Hf", "at": "O113 O114 O116", "modes": 3, "harmonic_per_cm": {"r²SCAN+rVV10": 3819, "rev-vdW-DF2": 3699, "PBEsol": 3712}, "with_anharmonicity_per_cm": 3633, "harmonic_with_D_per_cm": 2780, "bond_Å": {"r²SCAN+rVV10": 0.961, "rev-vdW-DF2": 0.971, "PBEsol": 0.971}, "force_constant_eV_per_Å2": 49.6}, {"assignment": "O–H stretch of hydrogen-bonded OH on two Hf", "at": "O102 O103 O104", "modes": 3, "harmonic_per_cm": {"r²SCAN+rVV10": 3442, "rev-vdW-DF2": 3246, "PBEsol": 3150}, "range_per_cm": [3442, 3447], "with_anharmonicity_per_cm": 3212, "harmonic_with_D_per_cm": 2506, "bond_Å": {"r²SCAN+rVV10": 0.981, "rev-vdW-DF2": 0.995, "PBEsol": 1.002}, "force_constant_eV_per_Å2": 40.7, "hydrogen_bond": "1.96 Å from H to O"}, {"assignment": "bend of OH on two Hf", "at": "O102 O103 O104", "modes": 3, "harmonic_per_cm": {"r²SCAN+rVV10": 1104, "rev-vdW-DF2": 1105, "PBEsol": 1126}, "harmonic_with_D_per_cm": 800}, {"assignment": "bend of OH on two Hf", "at": "O113 O114 O116", "modes": 3, "harmonic_per_cm": {"r²SCAN+rVV10": 721, "rev-vdW-DF2": 693, "PBEsol": 663}, "range_per_cm": [717, 729], "harmonic_with_D_per_cm": 550}, {"assignment": "bend of OH on two Hf", "at": "O102 O103 O104", "coupling_percent": 5, "modes": 3, "harmonic_per_cm": {"r²SCAN+rVV10": 633, "rev-vdW-DF2": 645}, "range_per_cm": [626, 645]}, {"assignment": "antisymmetric Hf–O stretch of OH on two Hf", "at": "O102 O103", "share_percent": 45, "mixed_with": "bend of OH on two Hf (18%); symmetric Hf–O stretch of OH on two Hf (17%)", "coupling_percent": 7, "modes": 3, "harmonic_per_cm": {"r²SCAN+rVV10": 515, "rev-vdW-DF2": 503, "PBEsol": 501}, "range_per_cm": [483, 520], "bond_Å": {"r²SCAN+rVV10": 2.151, "rev-vdW-DF2": 2.154, "PBEsol": 2.148}, "force_constant_eV_per_Å2": 5.0}], "strongest_left_out_for_their_coupling": ["bend of OH on two Hf", "antisymmetric Hf–O stretch of OH on two Hf", "Hf–O stretch of OH on two Hf"], "agreement": "PBEsol's wavenumbers lie a mean 4.0% below r²SCAN+rVV10's."}, "after_the_step": {"moving_atoms": "Hf₄MoH₅O₉Cl", "modes_given": "23 of 60", "bands": [{"assignment": "O–H stretch of OH on two Hf", "at": "O116", "modes": 1, "harmonic_per_cm": {"r²SCAN+rVV10": 3833, "rev-vdW-DF2": 3708, "PBEsol": 3733}, "with_anharmonicity_per_cm": 3646, "harmonic_with_D_per_cm": 2791, "bond_Å": {"r²SCAN+rVV10": 0.96, "rev-vdW-DF2": 0.97, "PBEsol": 0.97}, "force_constant_eV_per_Å2": 50.6}, {"assignment": "O–H stretch of OH on two Hf and Mo", "at": "O113", "modes": 1, "harmonic_per_cm": {"r²SCAN+rVV10": 3743, "rev-vdW-DF2": 3616, "PBEsol": 3623}, "with_anharmonicity_per_cm": 3554, "harmonic_with_D_per_cm": 2725, "bond_Å": {"r²SCAN+rVV10": 0.966, "rev-vdW-DF2": 0.977, "PBEsol": 0.977}, "force_constant_eV_per_Å2": 47.6}, {"assignment": "O–H stretch of weakly hydrogen-bonded OH on two Hf", "at": "O114", "modes": 1, "harmonic_per_cm": {"r²SCAN+rVV10": 3733, "rev-vdW-DF2": 3602, "PBEsol": 3565}, "with_anharmonicity_per_cm": 3535, "harmonic_with_D_per_cm": 2718, "bond_Å": {"r²SCAN+rVV10": 0.965, "rev-vdW-DF2": 0.975, "PBEsol": 0.979}, "force_constant_eV_per_Å2": 47.5, "hydrogen_bond": "2.48 Å from H to Cl"}, {"assignment": "O–H stretch of hydrogen-bonded OH on two Hf", "at": "O104", "modes": 1, "harmonic_per_cm": {"r²SCAN+rVV10": 3346, "rev-vdW-DF2": 3152, "PBEsol": 3011}, "with_anharmonicity_per_cm": 3093, "harmonic_with_D_per_cm": 2437, "bond_Å": {"r²SCAN+rVV10": 0.985, "rev-vdW-DF2": 1.0, "PBEsol": 1.009}, "force_constant_eV_per_Å2": 38.6, "hydrogen_bond": "1.85 Å from H to O"}, {"assignment": "O–H stretch of hydrogen-bonded OH on two Hf", "at": "O102", "modes": 1, "harmonic_per_cm": {"r²SCAN+rVV10": 3025, "rev-vdW-DF2": 2816, "PBEsol": 2601}, "with_anharmonicity_per_cm": 2706, "harmonic_with_D_per_cm": 2206, "bond_Å": {"r²SCAN+rVV10": 1.002, "rev-vdW-DF2": 1.019, "PBEsol": 1.034}, "force_constant_eV_per_Å2": 32.1, "hydrogen_bond": "1.72 Å from H to O"}, {"assignment": "bend of OH on two Hf", "at": "O102", "modes": 1, "harmonic_per_cm": {"r²SCAN+rVV10": 1215, "rev-vdW-DF2": 1209, "PBEsol": 1242}, "harmonic_with_D_per_cm": 879, "normal_intensity_km_per_mol": {"r²SCAN+rVV10": 0.1, "rev-vdW-DF2": 0.1, "PBEsol": 0.1}}, {"assignment": "bend of OH on two Hf", "at": "O104", "modes": 1, "harmonic_per_cm": {"r²SCAN+rVV10": 1141, "rev-vdW-DF2": 1134, "PBEsol": 1166}, "harmonic_with_D_per_cm": 825, "normal_intensity_km_per_mol": {"r²SCAN+rVV10": 0.3, "rev-vdW-DF2": 0.2, "PBEsol": 0.2}}, {"assignment": "Mo–O stretch of O on Mo", "at": "O123", "modes": 1, "harmonic_per_cm": {"r²SCAN+rVV10": 994, "rev-vdW-DF2": 962, "PBEsol": 977}, "harmonic_with_D_per_cm": 994, "bond_Å": {"r²SCAN+rVV10": 1.689, "rev-vdW-DF2": 1.702, "PBEsol": 1.694}, "force_constant_eV_per_Å2": 47.0}, {"assignment": "Mo–O stretch of O on Hf and Mo", "at": "O122", "modes": 1, "harmonic_per_cm": {"r²SCAN+rVV10": 877, "rev-vdW-DF2": 847, "PBEsol": 863}, "harmonic_with_D_per_cm": 875, "bond_Å": {"r²SCAN+rVV10": 1.749, "rev-vdW-DF2": 1.761, "PBEsol": 1.755}, "force_constant_eV_per_Å2": 35.1}, {"assignment": "bend of OH on two Hf and Mo", "at": "O113", "share_percent": 74, "mixed_with": "bend of OH on two Hf (18%)", "modes": 1, "harmonic_per_cm": {"r²SCAN+rVV10": 787, "rev-vdW-DF2": 778, "PBEsol": 768}}, {"assignment": "bend of OH on two Hf", "at": "O102 O114 O116", "modes": 3, "harmonic_per_cm": {"r²SCAN+rVV10": 772, "rev-vdW-DF2": 766, "PBEsol": 786}, "range_per_cm": [761, 780], "harmonic_with_D_per_cm": 583}, {"assignment": "bend of OH on two Hf", "at": "O104", "modes": 1, "harmonic_per_cm": {"r²SCAN+rVV10": 670, "rev-vdW-DF2": 687}, "harmonic_with_D_per_cm": 527}, {"assignment": "antisymmetric Hf–O stretch of O on two Hf and Mo", "at": "O103", "share_percent": 22, "mixed_with": "skeletal bend at Mo on Cl and five O (22%); skeletal bend at Hf on seven O (20%)", "coupling_percent": 5, "modes": 1, "harmonic_per_cm": {"r²SCAN+rVV10": 656, "rev-vdW-DF2": 641, "PBEsol": 642}, "harmonic_with_D_per_cm": 666, "bond_Å": {"r²SCAN+rVV10": 2.047, "rev-vdW-DF2": 2.05, "PBEsol": 2.047}, "force_constant_eV_per_Å2": 7.8}, {"assignment": "bend of OH on two Hf and Mo", "at": "O113", "coupling_percent": 6, "modes": 1, "harmonic_per_cm": {"r²SCAN+rVV10": 601, "rev-vdW-DF2": 584, "PBEsol": 568}}, {"assignment": "antisymmetric Hf–O stretch of OH on two Hf", "at": "O102 O104", "share_percent": 45, "coupling_percent": 8, "modes": 4, "harmonic_per_cm": {"r²SCAN+rVV10": 519, "rev-vdW-DF2": 509, "PBEsol": 508}, "range_per_cm": [499, 568], "harmonic_with_D_per_cm": 507, "bond_Å": {"r²SCAN+rVV10": 2.115, "rev-vdW-DF2": 2.119, "PBEsol": 2.109}, "force_constant_eV_per_Å2": 6.3}, {"assignment": "Hf–O stretch of O on Hf and Mo", "at": "O122", "share_percent": 30, "mixed_with": "antisymmetric Hf–O stretch of OH on two Hf (25%)", "coupling_percent": 6, "modes": 1, "harmonic_per_cm": {"r²SCAN+rVV10": 420, "rev-vdW-DF2": 406, "PBEsol": 410}, "harmonic_with_D_per_cm": 412, "bond_Å": {"r²SCAN+rVV10": 2.277, "rev-vdW-DF2": 2.294, "PBEsol": 2.266}, "force_constant_eV_per_Å2": 0.8}, {"assignment": "Mo–Cl stretch of Cl on Mo", "at": "Cl125", "share_percent": 79, "coupling_percent": 10, "modes": 1, "harmonic_per_cm": {"r²SCAN+rVV10": 321, "rev-vdW-DF2": 313, "PBEsol": 318}, "harmonic_with_D_per_cm": 319, "bond_Å": {"r²SCAN+rVV10": 2.374, "rev-vdW-DF2": 2.371, "PBEsol": 2.367}, "force_constant_eV_per_Å2": 7.1}], "strongest_left_out_for_their_coupling": ["bend of OH on two Hf", "antisymmetric Hf–O stretch of OH on two Hf", "Hf–O stretch of OH on two Hf", "symmetric Hf–O stretch of OH on two Hf", "symmetric Hf–O stretch of OH on two Hf and Mo", "skeletal bend at Hf on seven O"], "positions_Å": "Hf93 6.71 7.92 14.25; Hf95 6.72 13.17 14.21; Hf97 8.86 10.57 14.51; Hf98 3.78 10.60 14.64; O102 10.63 9.59 15.04; O103 5.62 9.53 14.87; O104 10.68 14.79 15.05; O108 7.35 11.56 15.52; H111 11.28 10.27 15.39; H112 11.31 15.42 15.46; O113 7.94 9.15 15.88; O114 2.91 8.99 15.73; O116 8.05 14.11 15.60; H117 3.39 8.45 16.37; H118 8.36 8.46 16.42; H119 8.06 13.92 16.54; Mo121 6.27 10.38 16.70; O122 4.76 11.25 16.59; O123 7.04 10.82 18.14; Cl125 5.56 8.29 17.57"}, "difference_spectrum": {"about": "r²SCAN+rVV10's harmonic spectrum of the moving groups alone, after the step less before, for a field along the normal, with Gaussian lines 20 cm⁻¹ wide at half height. These are its largest peaks above 1050 cm⁻¹ that come from the bands given, each as the km/mol of one line of the same height. A band that only shifts makes a loss beside a gain, though one of the two can be too low or too weak to be listed. Gases aren't included. Nor are any groups that were held, whose intensities can change by as much or more, as an adsorbate screens or turns them.", "peaks": [{"per_cm": 3836, "mostly": "O–H stretch of OH on two Hf"}, {"per_cm": 3817, "mostly": "O–H stretch of OH on two Hf"}, {"per_cm": 3734, "mostly": "O–H stretch of weakly hydrogen-bonded OH on two Hf"}, {"per_cm": 3442, "mostly": "O–H stretch of hydrogen-bonded OH on two Hf"}, {"per_cm": 3346, "mostly": "O–H stretch of hydrogen-bonded OH on two Hf"}, {"per_cm": 3025, "mostly": "O–H stretch of hydrogen-bonded OH on two Hf"}, {"per_cm": 1104, "mostly": "bend of OH on two Hf"}], "held_groups": "By PBEsol's forces in fields of ±0.1 V/Å, and with each bond as a local mode, the held bonds' stretches' summed normal intensity goes from 12 to 19 km/mol for 2 O–H."}, "run_times": ["r²SCAN+rVV10 relaxation in VASP, after a rough warm-up in PBEsol, 2 runs (120 to 123 atoms): 1,237 to 6,307 s each on 32 vCPUs (AMD EPYC, Intel Xeon).", "r²SCAN+rVV10 force constants and dipole derivatives by finite differences in VASP, after a rough warm-up in PBEsol, 9 runs (120 to 123 atoms): 2,306 to 11,096 s each on 32 vCPUs (AMD EPYC, Intel Xeon).", "rev-vdW-DF2 relaxation in VASP, after a rough warm-up in PBEsol, 3 runs (120 to 123 atoms): 800 to 8,566 s each on 16 vCPUs (AMD EPYC, Intel Xeon).", "rev-vdW-DF2 force constants and dipole derivatives by finite differences in VASP, after a rough warm-up in PBEsol, 7 runs (120 to 123 atoms): 1,954 to 9,866 s each on 16 vCPUs (AMD EPYC).", "PBEsol relaxation in VASP, after a rough warm-up in PBEsol, 3 runs (120 to 123 atoms): 1,984 to 6,348 s each on 16 vCPUs (AMD EPYC).", "PBEsol force constants and dipole derivatives by finite differences in VASP, after a rough warm-up in PBEsol, 7 runs (120 to 123 atoms): 1,234 to 7,011 s each on 16 vCPUs (AMD EPYC, Intel Xeon).", "PBEsol Born charges by perturbation theory in VASP, after a rough warm-up in PBEsol, 2 runs (120 to 123 atoms): 6,929 to 7,212 s each on 16 vCPUs (AMD EPYC).", "PBEsol forces in two fields along the normal in VASP, after a rough warm-up in PBEsol, 2 runs (120 to 123 atoms): 574 to 595 s each on 16 vCPUs (AMD EPYC)."]}